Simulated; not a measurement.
{"title": "Selective deposition: the packing of a layer of APTES [(3-aminopropyl)triethoxysilane] on amorphous Si₃N₄ with 4.3 NH₂ and 4.3 NH per nm²", "series": [{"series": "Selective deposition: a layer of APTES [(3-aminopropyl)triethoxysilane] on each surface", "what_changes": "the surface"}, {"series": "Selective deposition: a layer of each inhibitor on amorphous Si₃N₄ with 4.3 NH₂ and 4.3 NH per nm²", "what_changes": "the inhibitor"}], "layer": "a layer of SiC₉H₂₂NO₃ and H from APTES, held by N–Si bonds, in which each molecule has opened one of the face's own bonds", "equation": "APTES → SiC₉H₂₂NO₃* + H*", "notation": "A star marks what is bound to the surface. The bonds to the face that are named or listed are only those of each molecule's largest fragment.", "method": {"slab": "The slab was cut from a glass that learned NEP potentials quenched from the melt, and that r²SCAN+rVV10 relaxed to zero stress. Its lower part is held, and the cut bonds there are capped with H. The learned PET-MAD-S 1.6 annealed both the glass and the slab's top, and r²SCAN+rVV10 then chose among several forms. For this record DFT relaxed all but the 39 held atoms of the slab's 105 (Si₃₁N₄₆H₂₈), in a periodic cell of 10.73 by 10.87 Å at 87° (1.16 nm²) that is 32.5 Å high.", "dft": "Plane-wave PAW DFT, with a cutoff of 540 eV (around which the plane waves fade out), the Γ point alone, Gaussian smearing of 0.01 eV and a dipole correction. Each gas is one molecule in a box, at the same cutoff. Structures were converged on r²SCAN+rVV10's own forces, nearly always to 0.04 eV/Å, and to 0.1 unless a doubt says otherwise, by our optimiser, in which a learned potential only chooses the next point. Each energy is then a single point with a search for lower electronic states, magnetic ones included. The values in HSE06-D3(BJ), optB88-vdW, rev-vdW-DF2 and ωB97M-V are such single points on r²SCAN+rVV10's structures, and not those methods' own minima or saddles.", "form": "Its form is the product of a first reaction on the clean face: scission of its N–H bond. Our rule on r²SCAN+rVV10's rates picked it as the likeliest to last, of the forms that were calculated. Each molecule adds across a bond of the face's, which opens. The first takes the best of those, which may be a strained one.", "search": "Molecules were added one at a time, from 261 starts in all, which the potential PET-MAD (PET-MAD-S 1.6, learned from r²SCAN without spin), with D3(BJ) added, relaxed and ranked. In that search each took the lowest site that was left, and the earlier ones kept theirs, though DFT may have preferred other sites at each coverage. The best were also annealed from 450 K with a second learned potential. At each listed coverage DFT took a few steps from the best few of each search, and relaxed the lowest. A lower packing may exist.", "lower_forms": "In r²SCAN+rVV10, the search for a precursor's reactions on this layer found the cell with 2 molecules 0.24 eV lower and the layer with a hole 0.13 eV lower. DFT relaxed each such form, in which molecules or protons have moved. The energies below are the lowest forms', but the structures, their other properties and the run times are the first search's."}, "known_errors": ["This method's transition states missed our check against measurements: r²SCAN+rVV10 put 18 of 19, mostly of small molecules on silicon and metals, lower against the gas than experiments do, and was off by 0.38 eV on average (76% of their mean size, or 3.7 decades in a rate at 250 °C), and rev-vdW-DF2 by 0.30 eV (59%). A second check judged r²SCAN+rVV10's mean errors by pass marks that we fixed beforehand. Its measurements are mostly of small molecules, and its desorptions mostly of weakly bound ones, near 200 K. The 55 free-energy barriers to desorption from metals were 22% off, mostly too high, which passes, but is no better than guessing one value for all (rev-vdW-DF2 was 30% off, mostly too low, and misses). Without Au and Ag r²SCAN+rVV10's error is 32%, which would miss. The 31 on bare oxides and graphite were 18% off, which passes (rev-vdW-DF2 was 29% off, and misses). The 20 prefactors of desorption were 1.5 decades off, mostly too high, which only just passes, but is no better than guessing one value for all. The 16 free-energy barriers to a first reaction on metals were 26% off, mostly too low, which misses (rev-vdW-DF2 was 26% off, mostly too low, and misses). The 14 free-energy barriers to a layer's decomposition on metals were 51% off, mostly too high, which misses, and is no better than guessing one value for all (rev-vdW-DF2 was 50% off, and misses). The worst was four times too high, in a perfect layer that left its fragments no free site, and 3 more layers gave no value. The 10 chances that a precursor reacts at a collision were 4.2 decades off, too high in 8, which misses, and is no better than guessing one value for all (rev-vdW-DF2 was 4.0 decades off, too high in 8, and misses). About half of those references are our estimates from the dose that saturates a face, whereas the calculation is for its best site. The 12 chances that H₂ or CH₄ reacts at a collision with a metal were 1.6 decades off, too high in 12, which passes (rev-vdW-DF2 was 1.0 decades off, too high in 10, and passes). The 43 full layers' densities were 27% off, which misses. On metals the outcome was right for 42 of 43 molecules that react on heating, and 18 of 27 that leave whole, which misses. Another 5 of its slowest cases hadn't ended. No rate was checked for a precursor of Mo, Ru or Hf, on a native oxide, or for any precursor on a layer.", "Of 30 random early layers that were searched again, twice as hard and from another seed, 28 (nine on conductors) were compared in r²SCAN+rVV10, as the other two had since been given another form. The full layer's count changed in 10 (36%), by one molecule in seven and by two in three, so its density is rough. At the same coverage the mean energy of adding moved by 0.05 eV on average (4% of its mean size), either way. The first molecule's moved by over 0.1 eV in five, and by 0.69 eV (32%) at most.", "This is one patch of 1.2 nm² of one glass, whose sites differ from each other and from other patches'. Its top has tetrahedra that share an edge, which may be unusually reactive.", "Every molecule takes one form, that of the first on the clean face, and counts only if it lies about as close to the face as that. Later reactions, such as further bonds to the face or cross-links, are left out, as are the barriers to adding each molecule. The cell holds a whole number of molecules, so the density comes in steps of 0.86 per nm². A real layer has disorder and gaps that so small a cell can't show.", "Energies are electronic ones, extrapolated to no smearing, with no zero-point, thermal or entropy terms and no spin–orbit coupling. They hold for this slab and coverage, and the slab's size wasn't varied for this case.", "These are calculated steps on ideal slabs, and no forecast of whether or where a film grows, even where the methods agree. A rule that we built on such steps called 22 of 50 published cases of selective deposition rightly (44%), where always saying “no selectivity” gets 25.", "The Si₃N₄ slab isn't in its lowest form. The values here count from the slab as it was prepared, unless they say otherwise."], "doubts": ["Some of these results are doubtful; see the notes after them."], "coverages": {"about": "An energy of adding is the equation's, for each molecule that was added since the row before, and is negative where that is favourable. Heights are those of each molecule's top atom above the clean face's four highest heavy atoms. The hidden share and the widest opening (a circle's diameter) are of the molecules' van der Waals spheres, seen from straight above. The spacing is the mean distance to the nearest molecule's foot. Charges are Bader's, for each molecule's largest fragment. All but the energies are r²SCAN+rVV10's.", "in_order": [{"molecules": 0, "per_nm2": 0.0, "protons_on_the_face": {"N–H": 15}, "dipole_e_Å": 0.48, "levels_from_the_vacuum_eV": {"highest_filled": -4.53, "lowest_empty": -0.76}}, {"molecules": 1, "per_nm2": 0.9, "energy_of_adding_eV": {"r²SCAN+rVV10": -1.66, "rev-vdW-DF2": -1.39, "optB88-vdW": -1.68, "HSE06-D3(BJ)": -1.72, "ωB97M-V": -1.71}, "bonds_to_the_face": {"N–Si": {"for_each_molecule": 1.0, "mean_Å": 1.72}}, "heights_Å": [7.1], "spacing_Å": 10.7, "hidden_share": 0.55, "widest_opening_Å": 5.6, "charge_e": -0.82, "protons_on_the_face": {"N–H": 16}, "dipole_e_Å": 0.66, "levels_from_the_vacuum_eV": {"highest_filled": -4.24, "lowest_empty": -0.66}}, {"molecules": 2, "per_nm2": 1.7, "is": "the full layer", "energy_of_adding": "In r²SCAN+rVV10 it's -1.79 eV between the first search's packings, and -2.03 between the lowest forms found. What lowered one of the two cells may lower the other too, so it probably lies between those.", "bonds_to_the_face": {"N–Si": {"for_each_molecule": 1.0, "mean_Å": 1.72}}, "heights_Å": [8.1, 8.8], "spacing_Å": 4.1, "hidden_share": 0.8, "widest_opening_Å": 3.4, "charge_e": -0.82, "protons_on_the_face": {"N–H": 17}, "dipole_e_Å": 0.48, "levels_from_the_vacuum_eV": {"highest_filled": -4.54, "lowest_empty": -0.78}}, {"molecules": 3, "per_nm2": 2.6, "is": "one more than the full layer", "energy_of_adding": "In r²SCAN+rVV10 it's -0.93 eV between the first search's packings, and -0.69 between the lowest forms found. What lowered one of the two cells may lower the other too, so it probably lies between those.", "bonds_to_the_face": {"N–Si": {"for_each_molecule": 1.0, "mean_Å": 1.73}}, "hydrogen_bonds": {"the face's N–H to its N": {"for_each_molecule": 0.3, "mean_Å": 2.22}}, "heights_Å": [8.0, 9.0, 9.4], "spacing_Å": 4.1, "hidden_share": 1.0, "widest_opening_Å": 0.0, "charge_e": -0.81, "protons_on_the_face": {"N–H": 18}, "dipole_e_Å": 0.66, "levels_from_the_vacuum_eV": {"highest_filled": -4.28, "lowest_empty": -0.4}}]}, "full_layer": {"criterion": "By our own criterion the layer is full once further molecules would each gain over 0.5 eV less than the first, on average. That is the least limit that we use.", "molecules": 2, "per_nm2": 1.7, "count_by_each_method_among_the_listed_coverages": {"r²SCAN+rVV10": 2, "rev-vdW-DF2": 2, "optB88-vdW": 2, "HSE06-D3(BJ)": 2, "ωB97M-V": 2}}, "values": [{"quantity": "the energy of adding the first molecule", "eV": {"r²SCAN+rVV10": -1.66, "rev-vdW-DF2": -1.39, "optB88-vdW": -1.68, "HSE06-D3(BJ)": -1.72, "ωB97M-V": -1.71}, "agreement": "The slab's 5 methods with dispersion agree on the sign, and span 0.33 eV, or 20% of r²SCAN+rVV10's value."}, {"quantity": "the mean energy of adding a molecule, up to the full layer", "eV": {"r²SCAN+rVV10": -1.84, "rev-vdW-DF2": -1.63, "optB88-vdW": -2.03, "HSE06-D3(BJ)": -1.87, "ωB97M-V": -1.94}, "agreement": "The slab's 5 methods with dispersion agree on the sign, and span 0.40 eV, or 22% of r²SCAN+rVV10's value."}], "structure": {"about": "The full layer as r²SCAN+rVV10 relaxed it, in Å, without the hydrogens on carbon. The vacuum lies along +z.", "cell_in_the_plane": [[10.73, 0.0], [0.59, 10.85]], "molecules": ["N 5.45 0.23 15.00; C 4.46 0.61 15.99; C 4.76 -0.03 17.34; C 3.72 0.30 18.41; Si 3.92 -0.78 19.90; O 2.77 -0.36 20.97; C 2.43 -1.14 22.13; C 0.95 -1.44 22.12; O 3.72 -2.36 19.56; C 4.65 -3.25 18.94; C 4.64 -4.57 19.67; O 5.45 -0.65 20.50; C 6.01 0.62 20.85; C 7.36 0.41 21.49; H 5.52 -0.78 14.93; H 7.29 2.66 12.05", "N 3.13 8.17 15.02; C 2.54 8.30 16.35; C 2.17 6.96 16.98; C 1.51 7.12 18.35; Si -0.33 7.26 18.33; O -0.75 7.61 19.87; C -2.10 7.64 20.34; C -2.10 7.61 21.85; O -0.92 8.37 17.26; C -0.81 9.77 17.49; C -1.31 10.52 16.28; O -1.04 5.86 17.90; C -1.47 5.47 16.60; C -2.98 5.35 16.56; H 4.13 8.04 15.02; H 1.85 9.65 11.41"], "atoms_of_the_face_that_they_are_bonded_to": "N 8.05 2.57 11.38; N 0.85 9.68 11.29; Si 5.77 1.12 13.56; Si 2.43 8.87 13.62"}, "notes_on_the_results": {"doubts": ["By r²SCAN+rVV10 this form wouldn't be taken up in 100 s at 100 Pa and then stay for a second, between 100 and 300 °C, so the layer may not form.", "Its first molecule's energy is -1.66 eV in r²SCAN+rVV10, where the separate calculation of its reactions on the clean face gave -1.22, at another site or in another pose or cell."]}, "run_times": ["search for a layer's packing with the learned potential PET-MAD and D3(BJ), 4 runs (142 to 253 atoms): 742 to 1,113 s each on 32 vCPUs (AMD EPYC, Intel Xeon).", "r²SCAN+rVV10 relaxation, with the learned potential PET-MAD choosing the steps, 3 runs (105 to 142 atoms): 15 to 272 s each on 16 vCPUs (AMD EPYC, Intel Xeon).", "r²SCAN+rVV10 single point, with a search for lower electronic states, 6 runs (105 to 216 atoms): 63 to 254 s each on 16 vCPUs (AMD EPYC, Intel Xeon).", "anneals by molecular dynamics, and relaxations with a learned potential, and not DFT, 3 runs (142 to 216 atoms): 36 to 148 s each on one shared H100.", "r²SCAN+rVV10 start of a relaxation, with the learned potential PET-MAD choosing the steps, 15 runs (142 to 216 atoms): 31 to 467 s each on 16 vCPUs (AMD EPYC, Intel Xeon).", "r²SCAN+rVV10 relaxation of a molecule in the DFT code, with the learned potential PET-MAD choosing the steps (37 atoms): 55 s on 16 vCPUs (AMD EPYC).", "r²SCAN+rVV10 single point of a molecule in the DFT code, with a search for lower electronic states (37 atoms): 52 s on 16 vCPUs (AMD EPYC).", "search for a layer's weakest molecule with the learned potential PET-MAD and D3(BJ) (179 atoms): 114 s on 16 vCPUs (AMD EPYC).", "rev-vdW-DF2 single point, with a search for lower electronic states, 5 runs (105 to 216 atoms): 25 to 127 s each on 16 vCPUs (AMD EPYC, Intel Xeon).", "optB88-vdW single point, with a search for lower electronic states, 5 runs (105 to 216 atoms): 44 to 157 s each on 16 vCPUs (AMD EPYC, Intel Xeon).", "HSE06-D3(BJ) single point, with a search for lower electronic states, 5 runs (105 to 216 atoms): 159 to 591 s each on 16 vCPUs (AMD EPYC, Intel Xeon).", "ωB97M-V single point, with a search for lower electronic states, 5 runs (105 to 216 atoms): 519 to 1,912 s each on 16 vCPUs (AMD EPYC, Intel Xeon).", "rev-vdW-DF2 single point of a molecule in the DFT code, with a search for lower electronic states (37 atoms): 38 s on 16 vCPUs (AMD EPYC).", "optB88-vdW single point of a molecule in the DFT code, with a search for lower electronic states (37 atoms): 37 s on 16 vCPUs (AMD EPYC).", "HSE06-D3(BJ) single point of a molecule in the DFT code, with a search for lower electronic states (37 atoms): 11 s on one H100.", "ωB97M-V single point of a molecule in the DFT code, with a search for lower electronic states (37 atoms): 20 s on one H100."]}